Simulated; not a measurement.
{"formula": "Cs2NaScF6", "space_group": "Fm-3m", "property": "point defect", "of": {"defect": "interstitial Sc"}, "method": {"name": "r²SCAN supercell at one k-point, searched from several starting structures in PBEsol, corrected for its size, and set against HSE06's band edges", "program": "VASP 6.6.1, with our DFT code for the band edges and the permittivity, and pydefect 0.10.1 for the correction"}, "notes": ["Each charge's spin was chosen at a k-point that splits degenerate levels, and in PBEsol unless another came close there, so a higher one may be the true one. Only its likeliest places were calculated, so a lower one may have been missed. Only the nearest neighbours are listed, so longer bonds may be left out.", "The remaining notes are on the crystal's structure and ground state.", "The gap of a halide in r²SCAN is typically 25 to 35% too narrow, by our tests."], "caution": "Some of these results are doubtful; see the notes after them.", "values": {"stable_charges": null, "transition_levels": null, "formation_energy_with_fermi_level_at_valence_band_top_eV": null, "formation_energy_with_fermi_level_in_mid_gap_eV": null}, "structure": {"cell": {"a": 8.823}, "sites": [["Cs", "8c", 0.25, 0.25, 0.25], ["Na", "4a", 0, 0, 0], ["Sc", "4b", 0.5, 0.5, 0.5], ["F", "24e", 0.2697, 0, 0]], "relaxed_in": "r²SCAN", "starting_structure": "a calculated one from the Materials Project"}, "ground_state": {"method": "r²SCAN", "program": "our DFT code", "energy_above_hull_meV_per_atom": 0, "magnetic_order": "none"}, "notes_on_the_results": {"notes": ["Charges from +3 to −1 were calculated, in a supercell of 60 atoms whose images lie 10.8 Å apart. There, at one mean-value k-point, away from Γ, VASP relaxed 14 defect structures with PBEsol, and then, with r²SCAN, the best at each charge that the defect held. A relaxation stops, often at its first step in the second functional, once it is predicted to gain under 4 meV more in the first or 8 meV in the second, and that gain is counted. One that runs out of steps may have up to 50 meV left. The size correction (after Kumagai and Oba) uses a static permittivity of 7.0.", "The band edges are HSE06's, by our DFT code, 9.4 eV apart. Aligned by the mean electrostatic potential, HSE06's valence-band top lies 1.02 eV below r²SCAN's, and its conduction-band bottom 0.71 eV above r²SCAN's, whose gap is 7.72 eV with the supercell's settings. Unless it is said below, a deep level stays put while those edges move, so its depth changes by that edge's shift.", "The defect's levels aren't settled, since at a charge of −1 a run didn't finish or didn't settle.", "The study goes on without counting those runs of the defect, so none of the numbers below is settled. As the Fermi level rises through the gap, the defect's charge goes from +3 to +2, then +1, then 0, then −1. (+3/+2) lies 5.32 eV above the valence-band top and 4.12 eV below the conduction-band bottom. (+2/+1) lies 6.80 eV above the valence-band top and 2.64 eV below the conduction-band bottom. (+1/0) lies 7.97 eV above the valence-band top and 1.47 eV below the conduction-band bottom. (0/−1) lies 8.98 eV above the valence-band top and 0.46 eV below the conduction-band bottom.", "At a charge of +3, it has 5 F at 1.97 to 2.08 Å, and one F atom has moved 1.2 Å towards it. At a charge of +2, with one unpaired electron and 88% of the atoms' spin on one Sc, it has 5 F at 2.05 to 2.20 Å, and one F atom has moved 1.0 Å towards it. At a charge of +1, with two unpaired electrons and 93% of the atoms' spin on two Sc, it has 4 F at 2.11 to 2.20 Å. At a charge of 0, with one unpaired electron and 94% of the atoms' spin on three Sc, it has 4 F at 2.17 to 2.21 Å. At a charge of −1, it has 4 F at 2.28 Å and 2 Sc at 2.76 Å.", "Formation energy, not settled: −0.27 eV with the Fermi level in mid-gap (−14.44 eV at the valence-band top and 5.20 eV at the conduction-band bottom), under the conditions of growth that favour the defect most, with a chemical potential, counted from the element at 0 K, of 0.00 eV for Sc, in equilibrium with elemental Sc. Under the conditions that favour it least, it costs 15.26 eV more. Where the energy is below zero, the defect would form until it had moved the Fermi level.", "At a charge of +2 the defect can capture a hole from the valence-band top, which frees 5.32 eV. Its luminescence isn't settled, since its levels aren't, so these numbers are only for information. The atoms then move, by 3.2 amu^½ Å in mass-weighted distance, and give 1.10 eV to phonons, so the emission peaks at 4.23 eV. Of that relaxation, 0.37 eV is the correction for the cell's size, mostly for the ions' polarisation beyond it. The motion and its forces are only those within the cell. By the forces that set off that motion, the phonons' mean energy is 47 meV, and so the Huang–Rhys factor is 23. That makes the band 0.54 eV wide at half its height in the cold, and 0.63 eV at 300 K. The two states' parabolas cross 4.1 eV up, which is the classical barrier to capture without light. Any error in HSE06's gap passes into these energies.", "At a charge of −1 at least one starting structure didn't settle, or rearranged the whole cell, and is left out. Where Sc has a partly filled d or f shell, its levels are less sure, since r²SCAN misplaces such a shell. (0/−1) lies inside r²SCAN's own conduction band, and is in the gap only if it really stays put while that edge moves to HSE06's."], "on_the_method": {"known_error": "This sort of defect wasn't checked systematically, but donors' levels deeper than 0.1 eV were 0.4 eV from measured ones on average, and anion vacancies' 0.6 eV; formation energies were 0.5 eV off for Schottky and Frenkel pairs, nearly all in halides, and a like calculation of neutral oxygen vacancies was 0.8 eV off."}}, "run_times": {"this_property": ["Our DFT code, r²SCAN single point (10 atoms, 4×4×4 k-mesh): 4 s on 4 vCPUs (AMD EPYC).", "Our DFT code, HSE06 single point with band energies (10 atoms, 3×3×3 k-mesh, bands at 3 k-points): 15 s on 16 vCPUs (AMD EPYC).", "Our DFT code, r²SCAN single point with band energies (10 atoms, 5×5×5 k-mesh, bands at 4 k-points): 4 s on 4 vCPUs (AMD EPYC).", "Our DFT code, r²SCAN DFPT Γ-point phonons, permittivity and Born charges with their ground state (10 atoms, 4×4×4 k-mesh, further k-points of its own for the field's response): 33 s on 4 vCPUs (AMD EPYC).", "pydefect, finite-size charge corrections, 17 runs: 1 to 2 s each on 4 vCPUs, summing to 33 s.", "Its runs, timed or not, include those on the perfect crystal, and any on an element, but not those behind its hull of competing phases."]}}